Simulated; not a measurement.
{"formula": "Ca3WO6", "space_group": "R-3", "property": "point defect", "of": {"defect": "F on O's site", "site": ["O", "18f", 0.0275, 0.1852, 0.4039]}, "method": {"name": "HSE06 supercell at one k-point, with the atoms held where r²SCAN left them after a search in PBEsol, and corrected for its size", "program": "VASP 6.6.1, with our DFT code for the band gap and the permittivities, and pydefect 0.10.1 for the correction"}, "notes": ["Charges from +1 to −1 were calculated, in a supercell of 80 atoms whose images lie 11.0 Å apart. There, at one mean-value k-point, away from Γ, VASP relaxed eleven defect structures with PBEsol, and then, with r²SCAN, the best at each charge that the defect held. A relaxation stops, often at its first step in the second functional, once it is predicted to gain under 4 meV more in the first or 8 meV in the second, and that gain is counted. One that runs out of steps may have up to 50 meV left. The size correction (after Kumagai and Oba) uses a static permittivity of 12.3 to 14.2 by axis. Of two sites it is on the one that is lowest at a charge of +1, by 0.21 eV in PBEsol. Its other charges were started only there, and on another site its levels may differ.", "Only the nearest neighbours are listed, so longer bonds may be left out.", "In such a compound of W, HSE06's gap may be too wide as well as too narrow, and the levels' depths err with it.", "The remaining notes are on the crystal's structure and ground state.", "In a wide-gap oxide of Ti, V, Nb, Ta, Mo or W, the gap in r²SCAN is typically 0 to 15% below the measured edge of absorption, by our tests."], "caution": "Some of these results are doubtful; see the notes after them.", "structure": {"cell": {"a": 9.358, "c": 10.968}, "sites": [["Ca", "18f", 0.0415, 0.2697, 0.2057], ["W", "3a", 0, 0, 0], ["W", "3b", 0, 0, 0.5], ["O", "18f", 0.0261, 0.1773, 0.896], ["O", "18f", 0.0275, 0.1852, 0.4039]], "relaxed_in": "r²SCAN", "starting_structure": "a calculated one from the Alexandria database"}, "values": {"host_band_gap_eV": 4.88, "stable_charges": [1, 0], "further_charges_may_be_stable": true, "transition_levels": [{"charges": "+1/0", "above_valence_band_eV": 4.09, "below_conduction_band_eV": 0.78}]}, "ground_state": {"method": "r²SCAN", "program": "our DFT code", "energy_above_hull_meV_per_atom": 0, "magnetic_order": "none"}, "notes_on_the_results": {"notes": ["VASP then ran HSE06 on two of the defect's structures and on the perfect cell, with the atoms held. Those are the states that were stable in r²SCAN or might become so, and the hybrid hasn't tested any other charge. The valence-band top is the perfect cell's highest level, moved by r²SCAN's step from its k-point to the true top, and the gap of 4.9 eV is HSE06's by our DFT code. These values leave out spin–orbit coupling, which narrows the ground state's gap by 0.07 eV.", "As the Fermi level rises through the gap, the defect's charge goes from +1 to 0. (+1/0) lies 4.09 eV above the valence-band top and 0.78 eV below the conduction-band bottom. No negative state was found to be stable in the gap (but no starting structure put a second electron into the first one's distortion).", "Counting from the valence-band top, the study from r²SCAN's energies, in the same gap, has (+1/0) at 3.63 eV. That study's energy at a charge of 0 isn't plain r²SCAN's, whose self-interaction tends to spread a carrier. The trapped electron's energy is taken from its orbital, as calculated in the same structure without that carrier.", "At a charge of +1, it has 1 W at 2.28 Å, 3 Ca at 2.31 to 2.49 Å and 2 O at 2.67 Å, where O had 1 W at 1.93 Å, 3 Ca at 2.29 to 2.44 Å and 2 O at 2.66 Å. At a charge of 0, with one unpaired electron and 85% of the atoms' spin on one W, it has 3 Ca at 2.28 to 2.42 Å, 1 W at 2.29 Å and 2 O at 2.72 Å, where O had 1 W at 1.93 Å, 3 Ca at 2.29 to 2.44 Å and 2 O at 2.66 Å.", "With self-interaction taken out, the study in r²SCAN traps an electron 1.24 eV from the conduction-band bottom, at a charge of 0. Methods can differ by half an eV or more on such a carrier, even on one structure.", "At a charge of −1 the extra electrons spread widely from each of the search's usual starting structures that settled in PBEsol, whose conduction band lies too low. So four distorted starting structures were relaxed again at a k-point where that band lies 0.10 eV higher. None gave a settled structure with those electrons localised in the gap. A DX centre isn't ruled out."], "on_the_method": {"known_error": "Twenty donors' levels were 0.13 eV from measured ones on average, but the eight deeper than 0.1 eV were 0.3 off and the worst 1.2."}}, "run_times": {"this_property": ["Our DFT code, r²SCAN single point (20 atoms, 54 k-points): 12 s on 4 vCPUs (AMD EPYC).", "Our DFT code, HSE06 single point with band energies (20 atoms, 3×3×3 k-mesh, bands at 2 k-points): 48 s on 16 vCPUs (AMD EPYC).", "Our DFT code, r²SCAN single point with band energies (20 atoms, 81 k-points, bands at 4 k-points): 12 s on 4 vCPUs (AMD EPYC).", "Our DFT code, r²SCAN DFPT Γ-point phonons, permittivity and Born charges with their ground state (20 atoms, 54 k-points, further k-points of its own for the field's response): 42 s on 16 vCPUs (AMD EPYC).", "pydefect, finite-size charge corrections, 16 runs: 2 to 3 s each on 4 vCPUs (Intel Xeon), summing to 37 s.", "Its runs, timed or not, include those on the perfect crystal, and the semilocal search for the defect's structures."]}}